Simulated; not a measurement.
{"formula": "Pb2ZrTiO6", "space_group": "R3m", "property": "a dopant's or impurity's charge states, levels and formation energy", "of": {"defect": "Gd on Zr's site"}, "series": ["Guests on Zr's site in Pb2ZrTiO6 (R3m)", "Gd on Zr's site in different crystals"], "results": {"r²SCAN": {"method": {"name": "r²SCAN supercell at one k-point, searched from several starting structures in PBEsol, corrected for its size, and set against HSE06's band edges, with the 4f electrons of Gd held in the core, as many as Gd³⁺ has", "program": "VASP 6.6.1 for the supercells and the alignment of the band edges, and our DFT code for the host's permittivities, gap in HSE06 and competing phases, with our own scripts for the search, the relaxations and the size correction", "known_error": "As it's run here, 23 levels of single acceptors were 0.20 eV from measured ones on average, or 48% of their mean depth, and mostly too deep. It gave no value for 1 more, which may be the harder ones. The tests of the method as it's run here weren't blind: the calculation, and our rules for which values count, were refined after results on those cases had been seen, though nothing was fitted to them. With earlier builds and no larger supercell, a blind test missed our pass mark on 15 acceptors, whose depths were 0.20 eV from measured ones on average (75% of the mean depth), and mostly too large. Any level at which the 4f shell of Gd gains or loses an electron is missing, and so is any charge that needs one. Formation energies were checked only for 8 interstitial 3d metals in Si, and were 0.43 eV (16%) from measured ones on average, and mostly too low.", "formation_energies": "They are VASP's, and aren't shifted to our DFT code's, since no repeat in that code gave one. Only one of the host's elements is set by our DFT code's formation energy of the host. VASP's PAW files here are lighter, and on 247 binary compounds such files' formation energies differed from our DFT code's by 2% on average, but by up to 0.6 eV an ion in oxides."}, "values": {"stable_charges": null, "transition_levels": null, "formation_energy_with_fermi_level_at_valence_band_top_eV": null, "formation_energy_with_fermi_level_in_mid_gap_eV": null}}, "HSE06": {"method": {"name": "HSE06 supercell at one k-point, with the atoms relaxed from where r²SCAN left them after a search in PBEsol, and also from where the other hybrid did, and corrected for its size, with the 4f electrons of Gd held in the core, as many as Gd³⁺ has", "program": "Our DFT code, after the semilocal runs in VASP 6.6.1, with our own scripts for the search, the relaxations and the size correction", "known_error": "As it's run here, 22 levels of single acceptors were 0.12 eV from measured ones on average, or 29% of their mean depth. It gave no value for 2 more, which may be the harder ones. The tests of the method as it's run here weren't blind: the calculation, and our rules for which values count, were refined after results on those cases had been seen, though nothing was fitted to them. Any level at which the 4f shell of Gd gains or loses an electron is missing, and so is any charge that needs one."}, "values": {"stable_charges": null, "transition_levels": null}}, "DD-RSH-CAM": {"method": {"name": "DD-RSH-CAM supercell at one k-point, with the atoms relaxed from where r²SCAN left them after a search in PBEsol, and also from where the other hybrid did, and corrected for its size, with the 4f electrons of Gd held in the core, as many as Gd³⁺ has", "program": "Our DFT code, after the semilocal runs in VASP 6.6.1, with our own scripts for the search, the relaxations and the size correction", "known_error": "As it's run here, 20 levels of single acceptors were 0.53 eV from measured ones on average, or 122% of their mean depth, and mostly too deep. We count that as a miss. It gave no value for 4 more, which may be the harder ones. The tests of the method as it's run here weren't blind: the calculation, and our rules for which values count, were refined after results on those cases had been seen, though nothing was fitted to them. Any level at which the 4f shell of Gd gains or loses an electron is missing, and so is any charge that needs one."}, "values": {"stable_charges": null, "transition_levels": null}}}, "agreement": "No functional gave this defect settled charges or levels, so there are none to compare.", "explaining_quantities": {"about": "These are for the first supercell, and the charges that came out stable, except those whose energy is only an estimate. Each functional relaxes from the last one's structure, and stops once it's predicted to gain under 8 meV more (16 in r²SCAN, after its first step), so distances may be a few hundredths of an Å off its own minimum, or still the last one's. One k-point can split bonds that should be equal, by as much as 6% for a soft centre in a narrow gap, and so a splitting of that size doesn't show a real distortion. A guest's move off its site may be false too. Orbitals are Kohn–Sham ones at the supercell's one k-point, which misses the band edges, and count from that functional's own valence-band top with no correction for the cell's charge, so they aren't transition levels. The nearest atoms needn't all be bonded.", "host_band_edges_on_r²SCAN's_structure_with_the_mean_potentials_aligned": {"r²SCAN": {"valence_band_top_eV": 0.0, "conduction_band_bottom_eV": 2.99}, "HSE06": {"valence_band_top_eV": -0.43, "conduction_band_bottom_eV": 3.45}}, "r²SCAN": {"moments_and_shares": "within VASP's atomic spheres", "nearest_atoms_of_the_replaced_atom_Å": {"O": [2.02, 2.02, 2.02, 2.19, 2.19, 2.2]}, "by_charge": {"+1": {"is_settled": false, "nearest_atoms_Å": {"O": [2.14, 2.15, 2.25, 2.26, 2.27, 2.36]}, "guest_off_its_site_Å": 0.3, "largest_move_of_a_host_atom_Å": 1.56, "the_cell's_moment_μB": 0, "highest_filled_orbital": {"eV": -0.05, "percent_on_the_guest": 0}, "lowest_empty_orbital": {"eV": 3.08, "percent_on_the_guest": 1}}, "-1": {"is_settled": false, "nearest_atoms_Å": {"O": [2.15, 2.2, 2.22, 2.23, 2.29, 2.37]}, "guest_off_its_site_Å": 0.18, "largest_move_of_a_host_atom_Å": 0.3, "the_cell's_moment_μB": 0, "highest_filled_orbital": {"eV": -0.25, "percent_on_the_guest": 1}, "lowest_empty_orbital": {"eV": 3.14, "percent_on_the_guest": 0}}}}, "HSE06": {"moments_and_shares": "Hirshfeld's and Voronoi's, in our DFT code", "nearest_atoms_of_the_replaced_atom_Å": {"O": [2.0, 2.01, 2.01, 2.21, 2.21, 2.22]}, "by_charge": {"+3": {"is_settled": false, "nearest_atoms_Å": {"O": [2.2, 2.2, 2.21, 2.3, 2.31, 2.33]}, "guest_off_its_site_Å": 0.16, "largest_move_of_a_host_atom_Å": 2.01, "the_cell's_moment_μB": 0, "highest_filled_orbital": {"eV": -0.22, "percent_on_the_guest": 0}, "lowest_empty_orbital": {"eV": 2.27, "percent_on_the_guest": 1}}, "-1": {"is_settled": false, "nearest_atoms_Å": {"O": [2.15, 2.2, 2.21, 2.25, 2.31, 2.39]}, "guest_off_its_site_Å": 0.18, "largest_move_of_a_host_atom_Å": 0.33, "the_cell's_moment_μB": 0, "highest_filled_orbital": {"eV": -0.29, "percent_on_the_guest": 0}, "lowest_empty_orbital": {"eV": 4.11, "percent_on_the_guest": 0}}}}, "DD-RSH-CAM": {"moments_and_shares": "Hirshfeld's and Voronoi's, in our DFT code", "nearest_atoms_of_the_replaced_atom_Å": {"O": [2.0, 2.0, 2.01, 2.22, 2.22, 2.23]}, "by_charge": {"+3": {"is_settled": false, "nearest_atoms_Å": {"O": [2.22, 2.22, 2.23, 2.32, 2.33, 2.34]}, "guest_off_its_site_Å": 0.16, "largest_move_of_a_host_atom_Å": 2.04, "the_cell's_moment_μB": 0, "highest_filled_orbital": {"eV": -0.25, "percent_on_the_guest": 0}, "lowest_empty_orbital": {"eV": 2.88, "percent_on_the_guest": 1}}, "+2": {"is_settled": false, "nearest_atoms_Å": {"O": [2.12, 2.13, 2.27, 2.28, 2.38, 2.46]}, "guest_off_its_site_Å": 0.37, "largest_move_of_a_host_atom_Å": 1.76, "the_cell's_moment_μB": 1, "moment_on_the_guest_μB": 0.0, "highest_filled_orbital": {"eV": -0.17, "percent_on_the_guest": 0}, "lowest_empty_orbital": {"eV": 2.4, "percent_on_the_guest": 0}}, "-1": {"is_settled": false, "nearest_atoms_Å": {"O": [2.15, 2.22, 2.22, 2.26, 2.33, 2.42]}, "guest_off_its_site_Å": 0.19, "largest_move_of_a_host_atom_Å": 0.34, "the_cell's_moment_μB": 0, "highest_filled_orbital": {"eV": -0.28, "percent_on_the_guest": 0}, "lowest_empty_orbital": {"eV": 4.79, "percent_on_the_guest": 0}}}}}, "structure": {"host": {"relaxed_in": "r²SCAN", "relaxed_by": "our DFT code", "cell": {"a": 5.734, "c": 14.243}, "sites": [["Pb", "3a", 0, 0, 0], ["Pb", "3a", 0, 0, 0.4975], ["Zr", "3a", 0, 0, 0.7297], ["Ti", "3a", 0, 0, 0.2297], ["O", "9b", 0.1667, 0.8333, 0.2936], ["O", "9b", 0.1768, 0.8232, 0.7988]], "starting_structure": "a calculated one from the Materials Project"}, "defect_in_r²SCAN": {"supercell_vectors_Å": [[5.734, -6.621, -4.748], [-2.867, 8.276, -4.748], [5.734, 6.621, 4.748]], "the_16_nearest_atoms_from_the_guest_by_charge_Å": {"+1, not settled": [["O", -1.28, -0.94, 1.44], ["O", -1.15, 1.11, -1.45], ["O", 0.52, -1.68, -1.4], ["O", 0.46, 1.84, 1.23], ["O", 2.26, 0.1, -0.09], ["O", 1.79, 0.93, -1.23], ["Pb", 0.45, 3.29, -0.89], ["Pb", 0.5, 0.05, -3.47], ["Pb", -2.95, -1.68, -0.91], ["Pb", -2.93, 1.61, 1.41], ["Pb", 0.34, -3.45, 1.34], ["Pb", 3.02, -1.86, -1.24], ["Pb", 0.36, -0.07, 3.74], ["Pb", 3.02, 1.84, 1.44], ["Ti", -2.63, 1.7, -2.35], ["Ti", -2.59, -1.65, 2.5]], "-1, not settled": [["O", -1.48, -1.02, 1.17], ["O", 0.4, 1.89, 1.07], ["O", 1.81, -0.8, 1.01], ["O", -1.23, 0.97, -1.59], ["O", 0.35, -1.71, -1.49], ["O", 1.7, 0.78, -1.46], ["Pb", 0.34, 0.12, -3.35], ["Pb", 2.81, -1.6, -0.99], ["Pb", 2.79, 1.53, 1.38], ["Pb", 0.33, 3.37, -0.94], ["Pb", -2.94, -1.75, -0.91], ["Pb", 0.32, -3.42, 1.37], ["Pb", -2.97, 1.72, 1.38], ["Pb", 0.27, -0.06, 3.83], ["Ti", -2.69, -1.67, 2.41], ["Ti", -2.7, 1.67, -2.41]]}}}, "notes": {"on all the methods": ["Charges from +3 to −1 were calculated, in a supercell of 60 atoms whose images lie 10.0 Å apart. There, at one mean-value k-point, away from Γ, VASP relaxed 27 defect structures with PBEsol, and then, with r²SCAN, the best at each charge that the defect held. A relaxation stops, often at its first step in the second functional, once it is predicted to gain under 4 meV more in the first or 8 meV in the second (16 after its first step), and that gain is counted. One that runs out of steps may have up to 50 meV left. The size correction (after Kumagai and Oba) uses a static permittivity of 30 to 177 by axis.", "At a charge of +3 and +1 at least one starting structure didn't settle, or moved atoms too far out for this cell, and is left out. The 4f electrons of Gd are held in the core, so any band edge, level or trapping that they would bring is left out.", "Only the nearest neighbours are listed, so longer bonds may be left out.", "Every value leaves out spin–orbit coupling, which in r²SCAN narrows the host's gap by 0.03 eV (1%).", "The host was relaxed with its symmetry kept. On a coarser k-mesh that both codes took, VASP's gap with the supercell's PAW files differs from our DFT code's in HSE06 by −0.056 eV (−1.4%), and in DD-RSH-CAM by +0.013 eV (+0.3%). The conduction-band bottom is set by our DFT code's gap, so depths below it from VASP's cells would change by as much against VASP's own.", "DD-RSH-CAM's share of exact exchange comes from the electronic permittivity in r²SCAN, and wasn't made self-consistent. Fitted to the screening in the random-phase approximation on r²SCAN's bands, its inverse range is 1.40 Å⁻¹.", "The search can miss a lower structure. In the quickest 59 settled defects of a random sample, twelve further random starting structures at each charge that they held lowered the least energy at some Fermi level by over 0.1 eV in 8, in r²SCAN's first supercell, and by up to 1.3 eV (26% of that gap). This record's search had no such random structures.", "To scale any error here, 0.1 eV is 2.6% of this crystal's gap in HSE06. The tests and other runs of ours that the methods' notes cite mostly used earlier builds of the programs."], "on r²SCAN": ["The band edges are HSE06's, by our DFT code, 3.9 eV apart, with the top placed by VASP. Aligned by the mean electrostatic potential, HSE06's valence-band top lies 0.43 eV below r²SCAN's, and its conduction-band bottom 0.46 eV above r²SCAN's, whose gap is 2.99 eV with the supercell's settings. Unless it is said below, a deep level stays put while those edges move, so its depth changes by that edge's shift.", "The defect's levels aren't settled, since at a charge of +3 and +1 a rearrangement reached the far half of the cell. Started from the same rearrangement, the perfect supercell gains nothing that matters in PBEsol, so the rearrangement is the defect's own, and reaches too far for this cell.", "The study goes on without counting those runs of the defect, so none of the numbers below is settled. As the Fermi level rises through the gap, the defect's charge goes from +1 to −1. (+1/−1) lies 0.28 eV above the valence-band top and 3.59 eV below the conduction-band bottom. It takes more than one electron at once, but there the charge 0 lies 0.03 eV higher with its hole self-trapped (and its self-interaction taken out), so near that a negative U isn't shown. A missing state could only deepen the acceptor level.", "At a charge of −1, it has 6 O at 2.15 to 2.37 Å, where Zr had 6 O at 2.01 to 2.21 Å. At a charge of +1, it has 6 O at 2.14 to 2.36 Å, where Zr had 6 O at 2.01 to 2.21 Å, and lies 0.3 Å off the site, and one O atom has moved 1.6 Å off its site, and two O have formed a bond of 1.49 Å.", "Formation energy, not settled: 0.12 eV with the Fermi level in mid-gap (1.49 eV at the valence-band top and −1.82 eV at the conduction-band bottom), under the conditions of growth that favour the defect most, with chemical potentials, counted from the elements at 0 K, of −7.97 eV for Gd and −9.04 eV for Zr, in equilibrium with O₂ gas at 1000 K and 1 bar, solid PbO from the Materials Project, solid PbTiO₃ from the Materials Project, solid Gd₂TiO₅ from the Materials Project and solid ZrO₂ from the Materials Project. Where the energy is below zero, the defect would form until it had moved the Fermi level. These energies put the crystal 31 meV per atom above its competing phases of other formulas, so it is taken as level with them, which narrows the chemical potentials' range or fixes them.", "At a charge of 0 the defect can capture an electron from the conduction-band bottom, which frees 3.62 eV. Its luminescence isn't settled, since its levels aren't, so these numbers are only for information. The atoms then move, by 4.7 amu^½ Å in mass-weighted distance, and give 1.09 eV to phonons, so the emission peaks at 2.53 eV. Of that relaxation, 0.27 eV is the correction for the cell's size, mostly for the ions' polarisation beyond it. The motion and its forces are only those within the cell. By the forces that set off that motion, the phonons' mean energy is 58 meV, and so the Huang–Rhys factor is 19. That makes the band 0.59 eV wide at half its height in the cold, and 0.66 eV at 300 K. The two states' parabolas cross 1.5 eV up, which is the classical barrier to capture without light. Any error in HSE06's gap passes into these energies. This capture is at the level (0/−1), 0.26 eV above the valence-band top and 3.62 eV below the conduction-band bottom. That isn't among the levels above, since the state at a charge of 0 misses being stable by 0.03 eV where it comes nearest. In that state the hole traps itself. It is shared by two O, which close from 2.62 to 2.27 Å and hold 40% and 37% of its orbital.", "These further numbers aren't settled. States at a charge of +3 and +1 aren't counted, since a rearrangement reached the far half of the cell. If they are counted, then by r²SCAN's own states, at +3, +2, +1 and −1, without the trapped one, (+3/−1) lies 0.82 eV above the valence-band top, and the uncounted state at a charge of +1 misses being stable by 0.24 eV.", "The chemical potentials rest on energies at 0 K in r²SCAN, by our DFT code, of the elements, the host and any competing phases, each relaxed within its symmetry and searched for lower magnetic states in small cells. Those phases were picked from lists of known and predicted crystals by earlier calculations and learned potentials' estimates, so one may have been missed. Unmeasured cells that seem to be only the host with a little of the guest weren't counted.", "In our DFT code's runs too the 4f electrons of Gd were held in the core, which can put a potential that is counted from the metal some tenths of an eV off.", "This Gd has no valence electron left to give once the defect's charge is −1, so at +1 the further holes are on the host's atoms."], "on HSE06": ["The defect's levels aren't settled, since at a charge of +3 and +1 a rearrangement reached the far half of the cell. Started from the same rearrangement, the perfect supercell gains nothing that matters in PBEsol, so the rearrangement is the defect's own, and reaches too far for this cell. The study goes on without counting those runs of the defect, so none of the numbers below is settled.", "Our DFT code then relaxed the perfect cell and eight of the defect's structures in HSE06, on the same lattice. The perfect cell's atoms moved by up to 0.04 Å, which gained 0.07 eV, and the defect's structures were given the same moves beforehand. The valence-band top and the gap of 3.92 eV are HSE06's by our DFT code for the crystal's own cell, whose atoms were relaxed likewise, but on a k-mesh and with its symmetry kept. That widened the gap by 0.04 eV.", "At each structure's end our DFT code searched for a lower electronic state, with the net spin free. The atoms were held in that search, so it can miss a state that is lower only once they have moved. For the states that count it found none more than 0.03 eV lower.", "At a charge of 0 the defect was also relaxed from the structure and spin that it has in DD-RSH-CAM, which gave no clearly lower state that it holds tightly.", "As the Fermi level rises through the gap, the defect's charge goes from +3 to −1. (+3/−1) lies 0.48 eV above the valence-band top and 3.44 eV below the conduction-band bottom. It takes more than one electron at once (negative U), and there the charge +2 lies 0.20 eV higher, +1 lies 0.24 eV higher and 0 lies 0.48 eV higher by a hydrogen-like estimate.", "Counting from the valence-band top, the study from r²SCAN's energies, in HSE06's gap of 3.88 eV on r²SCAN's structure, has (+1/−1) at 0.28 eV.", "At a charge of −1, it has 6 O at 2.15 to 2.39 Å, where Zr had 6 O at 2.00 to 2.23 Å. At a charge of +3, it has 6 O at 2.20 to 2.33 Å, where Zr had 6 O at 2.00 to 2.23 Å, and one O atom has moved 2.0 Å off its site, and two O have formed a bond of 1.43 Å.", "The defect's own relaxation in HSE06 gained 0.11 eV at +3, 0.28 eV at +2, 0.11 eV at +1, 0.08 eV at 0 and 0.07 eV at −1.", "These further numbers aren't settled. States at a charge of +3 and +1 aren't counted, since a rearrangement reached the far half of the cell before the hybrid's own relaxation. If they are counted, then by HSE06's own states, at +3, +2, +1, 0 and −1, (+3/−1) lies 0.75 eV above the valence-band top, and the uncounted state at a charge of +1 misses being stable by 0.35 eV.", "This Gd has no valence electron left to give once the defect's charge is −1, so at +3 the further holes are on the host's atoms."], "on DD-RSH-CAM": ["The defect's levels aren't settled, since at a charge of +3 and +1 a rearrangement reached the far half of the cell. Started from the same rearrangement, the perfect supercell gains nothing that matters in PBEsol, so the rearrangement is the defect's own, and reaches too far for this cell. The study goes on without counting those runs of the defect, so none of the numbers below is settled.", "Our DFT code then relaxed the perfect cell and eight of the defect's structures in DD-RSH-CAM, on the same lattice. The perfect cell's atoms moved by up to 0.06 Å, which gained 0.17 eV, and the defect's structures were given the same moves beforehand. The valence-band top and the gap of 4.42 eV are DD-RSH-CAM's by our DFT code for the crystal's own cell, whose atoms were relaxed likewise, but on a k-mesh and with its symmetry kept. That widened the gap by 0.05 eV. DD-RSH-CAM's share of exact exchange falls from 100% at short range to 16% at long range, which is the inverse of the crystal's electronic permittivity, and is half way between at 0.3 Å. Where a band edge is made of d levels whose shell isn't full, DD-RSH-CAM's gap can be far too wide: by 1 to 3 eV in the monoxides from MnO to NiO (Liu et al., 2020, J. Phys.: Condens. Matter 32, 015502). In our tests it is 0.7 eV too wide in TiO₂, whose shell is empty, and in LiCoO₂, whose cobalt has no moment, it is 6.5 eV where HSE06 gives 4.2.", "At each structure's end our DFT code searched for a lower electronic state, with the net spin free. The atoms were held in that search, so it can miss a state that is lower only once they have moved. For the states that count it found none more than 0.03 eV lower.", "At a charge of 0 the defect was also relaxed from the structure and spin that it has in HSE06, which gave no clearly lower state that it holds tightly.", "As the Fermi level rises through the gap, the defect's charge goes from +3 to +2, then −1. (+3/+2) lies 0.67 eV above the valence-band top and 3.75 eV below the conduction-band bottom. (+2/−1) lies 0.72 eV above the valence-band top and 3.70 eV below the conduction-band bottom. It takes more than one electron at once (negative U), and there the charge +1 lies 0.21 eV higher and 0 lies 0.28 eV higher.", "Counting from the valence-band top, the study from r²SCAN's energies, in HSE06's gap of 3.9 eV, has (+1/−1) at 0.28 eV. That puts (+1/−1) 3.59 eV below HSE06's conduction-band bottom.", "At a charge of −1, it has 6 O at 2.15 to 2.42 Å, where Zr had 6 O at 1.99 to 2.24 Å. At a charge of +2, with one unpaired electron and 81% of the atoms' spin on two O, it has 6 O at 2.12 to 2.46 Å, where Zr had 6 O at 1.99 to 2.24 Å, and lies 0.4 Å off the site, and one O atom has moved 1.8 Å off its site, and two O have formed a bond of 1.30 Å. At a charge of +3, it has 6 O at 2.22 to 2.34 Å, where Zr had 6 O at 1.99 to 2.24 Å, and one O atom has moved 2.0 Å off its site, and two O have formed a bond of 1.41 Å.", "The defect's own relaxation in DD-RSH-CAM gained 0.28 eV at +3, 0.54 eV at +2, 0.24 eV at +1, 0.24 eV at 0 and 0.13 eV at −1.", "At a charge of 0 the defect can capture an electron from the conduction-band bottom, which frees 3.97 eV. Its luminescence isn't settled, since its levels aren't, so these numbers are only for information. The atoms then move, by 5.5 amu^½ Å in mass-weighted distance, and give 1.24 eV to phonons, so the emission peaks at 2.74 eV. Of that relaxation, 0.21 eV is the correction for the cell's size, mostly for the ions' polarisation beyond it. The motion and its forces are only those within the cell. By the forces that set off that motion, the phonons' mean energy is 50 meV, and so the Huang–Rhys factor is 25. That makes the band 0.59 eV wide at half its height in the cold, and 0.68 eV at 300 K. The two states' parabolas cross 1.5 eV up, which is the classical barrier to capture without light. Any error in DD-RSH-CAM's gap passes into these energies. This capture is at the level (0/−1), 0.44 eV above the valence-band top and 3.97 eV below the conduction-band bottom. That isn't among the levels above, since the state at a charge of 0 misses being stable by 0.28 eV where it comes nearest. In that state, with one unpaired electron and 73% of the atoms' spin on one O, it has 6 O at 2.17 to 2.41 Å, where Zr had 6 O at 1.99 to 2.24 Å.", "These further numbers aren't settled. States at a charge of +3 and +1 aren't counted, since a rearrangement reached the far half of the cell before the hybrid's own relaxation. If they are counted, then by DD-RSH-CAM's own states, at +3, +2, +1, 0 and −1, (+3/−1) lies 0.92 eV above the valence-band top, and the uncounted state at a charge of +1 misses being stable by 0.40 eV.", "This Gd has no valence electron left to give once the defect's charge is −1, so at +3 the further holes are on the host's atoms."]}, "run_times": ["HSE06 single point, with a search for lower states, in our DFT code (60 atoms): 232 s on 8 vCPUs (AMD EPYC).", "HSE06 relaxation, with a search for lower states, in our DFT code, 9 runs (60 atoms): 218 to 1,538 s each on 8 vCPUs (AMD EPYC, Intel Xeon).", "HSE06 band edges of the host in our DFT code (10 atoms): 26 s on 16 vCPUs (AMD EPYC).", "HSE06 relaxation of the host's own cell in our DFT code (10 atoms): 149 s on 8 vCPUs (Intel Xeon).", "HSE06 band edges of the host in our DFT code (10 atoms): 80 s on 8 vCPUs (Intel Xeon).", "DD-RSH-CAM single point, with a search for lower states, in our DFT code, 2 runs (60 atoms): 186 to 562 s each on 8 vCPUs (AMD EPYC, Intel Xeon).", "DD-RSH-CAM relaxation, with a search for lower states, in our DFT code, 9 runs (60 atoms): 348 to 3,646 s each on 8 vCPUs (AMD EPYC, Intel Xeon).", "DD-RSH-CAM band edges of the host in our DFT code (10 atoms): 46 s on 16 vCPUs (AMD EPYC).", "DD-RSH-CAM relaxation of the host's own cell in our DFT code (10 atoms): 126 s on 8 vCPUs (AMD EPYC).", "DD-RSH-CAM band edges of the host in our DFT code (10 atoms): 94 s on 8 vCPUs (AMD EPYC)."]}